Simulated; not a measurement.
{"formula": "InGaP2", "space_group": "R3m", "property": "core-level shift in X-ray photoemission", "of": {"line": "Ga 2p", "reference": "gallium, in space group 64"}, "method": {"name": "r²SCAN without spin–orbit coupling, with a core electron taken out of one atom in a supercell of 64 atoms, and the valence electrons relaxed (ΔSCF). Our own script subtracts the reference crystal's result", "program": "VASP 6.6.1, with our DFT code and pydefect 0.10.1 for a charged supercell's images", "known_error": "In our tests on 31 lines of mostly covalent crystals with a gap and no oxygen or halogen, it missed the measured shifts by 0.3 eV on average, usually too high, and by about 0.9 in diamond, AlN and ZnS, while in ionic oxides most shifts were about 1 eV too high."}, "notes": ["The hole leaves the supercell charged. The screening part includes a correction of +0.19 eV for its periodic images, with the electrons' permittivity of 9.7 to 9.8 that our DFT code gives in r²SCAN.", "Counted from the valence band's top, as the known error's measurements of such crystals are too, a shift tells as much of that top as of the atom's charge. Counted from the Fermi level, as most spectra are, the line would lie higher by up to that top's real distance from the conduction band. The top is r²SCAN's, whose error differs between kinds of state, so a small shift between two crystals with unlike tops may be the functional's.", "A positive shift is a higher binding energy than the reference's. The initial-state part is from the level's depth in the ground state, and the screening part is positive where the hole is screened less well than in the reference. Satellites, vibrations and surfaces are left out.", "The level's depth is from the crystal's own cell, and the screening part from two runs of the supercell with the same settings, with the hole and without. There the hole's atom is a species of its own, and the others may have softer PAW files.", "The reference was calculated at its measured structure."], "caution": "The crystal's structure or ground state is in some doubt; see the notes after the results.", "values": {"binding_energy_from_the_valence_band_top_eV": 1116.72, "binding_energy_shift_eV": 0.32, "initial_state_part_eV": -0.38, "screening_part_eV": 0.69, "counted_from": "the valence band's top", "reference_counted_from": "the Fermi level"}, "structure": {"cell": {"a": 4.014, "c": 19.761}, "sites": [["In", "3a", 0, 0, 0], ["Ga", "3a", 0, 0, 0.4997], ["P", "3a", 0, 0, 0.1293], ["P", "3a", 0, 0, 0.6187]], "relaxed_in": "r²SCAN", "starting_structure": "a calculated one from the Materials Project"}, "ground_state": {"method": "r²SCAN", "program": "our DFT code", "energy_above_hull_meV_per_atom": 42, "magnetic_order": "none"}, "notes_on_the_results": {"notes": ["The remaining notes are on the crystal's structure and ground state.", "Another structure of this formula, one from Alexandria in space group I-42d, lies 30 meV per atom below the crystal.", "At its size, the gap in r²SCAN is typically 20 to 40% too narrow, by our tests, and can be under half the real one."]}, "run_times": {"this_property": ["Our DFT code, r²SCAN DFPT permittivity and Born charges with their ground state (4 atoms, 392 k-points, 1,323-point k-mesh for the density and further k-points of its own for the field's response): 27 s on 16 vCPUs (AMD EPYC).", "pydefect, image-charge correction: 2 s on 4 vCPUs (AMD EPYC).", "Its runs, timed or not, include those on its reference."]}}